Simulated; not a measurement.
{"material": "amorphous Nb₅₃Ba₂₇Si₂₀ oxide", "nominal_atomic_percent": {"Ba": 9.02, "Nb": 17.7, "O": 66.61, "Si": 6.68}, "how_its_cells_were_made": "The learned potential PET-MAD-S 1.6 cooled 6 melts of about 102 atoms (starting temperature 3700 to 4200 K) at 81 to 92 K/ps, with its pressure corrected to DFT's, to 45% of their starting temperature, and then to 300 K in a few ps. VASP, in r²SCAN+rVV10 without spin, then relaxed each glass's atoms and volume at 0 K. Springs kept the hot anions from pairing. So fast a quench leaves more disorder than a real glass has, and the composition may really crystallise or unmix.", "cells": 6, "density": {"method": "The volume that VASP's r²SCAN+rVV10 gave after the learned potential's quench.", "known_error": "It was 4% from the measured density (root mean square) in 45 oxide glasses and dense films.", "g_per_cm3": 4.42}, "thermal_conductivity": {"method": "Calculated by the harmonic theory of Allen and Feldman, in r²SCAN+rVV10 without spin, by our plane-wave PAW DFT code. That relaxed each cell's atoms again at its volume, to 0.003 eV/Å, and found its force constants by perturbation theory, at 500 eV and Γ. They were interpolated to 4×4×4 wavevectors, with the long-ranged forces of the Born charges. A mode's diffusivity sums its couplings to the others by the heat flux, and we gave that sum's delta function a Gaussian's standard deviation of 1 to 1.1 meV, which is four spacings of the lower half of the modes. The modes have Bose–Einstein statistics, and the structure is frozen at every temperature. Anharmonicity, the long free paths of sound waves, any electrons' heat and a film's interfaces are left out.", "known_error": "It usually reads low, and it failed its check on films. For about 55 bulk oxide glasses at room temperature, it gave a median 0.8 of the measured value, and 0.65 to 1.1 for eight in ten. About a quarter of those were measured as diffusivities, which we multiplied by our own heat capacities. For 19 oxide and nitride films the median was 0.8 too, but that range was 0.5 to 1.6, and it predicted the changes between one laboratory's films no better than assuming none. In–Zn and In–Ga–Zn oxides read 0.45 to 0.75, and no oxide of Hf or Zr could be checked. Other temperatures are nearly unchecked, and the cold values can be much lower still, as Si₃N₄'s was at 100 K.", "numerical_tests": "In tests on three to fourteen oxide cells each, other k-points, a higher cutoff or HSE06 moved the value at 300 K by under 2%. Twice the atoms moved Al₂O₃'s by 2%, and SiO₂'s by −1 ± 8%. VASP's force constants, with our own sum, agreed within 3% in two cells.", "cautions": ["Some of these results are doubtful; see the notes after them."], "at_300_k_w_per_m_k": 0.562, "its_standard_error_over_the_cells": 0.02, "by_cell_at_300_k_w_per_m_k": {"1": 0.587, "2": 0.547, "3": 0.564, "4": 0.501, "5": 0.627, "6": 0.549}, "thermal_diffusivity_at_300_k_mm2_per_s": 0.288, "by_temperature_w_per_m_k": {"100 K": 0.322, "150 K": 0.416, "200 K": 0.48, "250 K": 0.528, "300 K": 0.562, "400 K": 0.609, "500 K": 0.636, "600 K": 0.653}, "notes_on_the_results": {"cautions": ["In cell 5, some interpolated modes away from Γ are imaginary, and are left out."]}}, "minimum_thermal_conductivity": {"method": "Cahill and Pohl's formula, for comparison, with the speeds of sound from Voigt's averages of VASP's r²SCAN+rVV10 elastic constants. For those a learned potential proposed how the ions follow a strain.", "known_error": "For about 75 oxides and nitrides, the value at 300 K was a median 1.0 times the measured one, and 0.7 to 1.6 for eight in ten. Such cells' Young's moduli average about a fifth under the measured ones, so the speeds are probably a tenth low.", "longitudinal_and_transverse_speeds_km_per_s": [4.28, 2.23], "at_300_k_w_per_m_k": 0.73, "at_high_temperature_w_per_m_k": 0.78}, "thermodynamics": {"method": "Our harmonic sums over the same r²SCAN+rVV10 modes of our DFT code, at constant volume.", "known_error": "They weren't checked against measurements. They leave out anharmonicity, expansion, the glass transition and the configurational entropy.", "heat_capacity_j_per_g_k": {"100 K": 0.205, "150 K": 0.29, "200 K": 0.354, "250 K": 0.404, "300 K": 0.442, "400 K": 0.494, "500 K": 0.526, "600 K": 0.546}, "vibrational_entropy_at_300_k_j_per_k_and_mole_of_atoms": 21.3, "zero_point_energy_mev_per_atom": 72.9}, "vibrations": {"method": "Our sums over the same harmonic r²SCAN+rVV10 modes and Allen–Feldman diffusivities of our DFT code, with the cells pooled. A participation ratio is 1 where all atoms share a mode's energy equally.", "known_error": "They weren't checked against measurements. In four cells of various glasses, VASP's wavenumbers agreed within about 5 cm⁻¹ (root mean square). So small a cell describes the lowest band poorly, and overstates a localised mode's participation ratio.", "columns": ["per cent of the modes", "their mean diffusivity in mm²/s", "per cent of the conductivity at 300 K", "their mean participation ratio at Γ", "per cent of the infrared intensity at Γ, by the Born charges of every cell"], "by_wavenumber_per_cm": {"0 to 100": [13.5, 0.474, 30.0, 0.21, 1.4], "100 to 200": [17.5, 0.315, 25.1, 0.38, 5.8], "200 to 300": [16.2, 0.25, 17.1, 0.38, 9.8], "300 to 400": [13.4, 0.232, 11.8, 0.34, 10.8], "400 to 500": [9.3, 0.179, 5.5, 0.25, 11.7], "500 to 600": [7.3, 0.178, 3.5, 0.19, 13.3], "600 to 700": [5.6, 0.238, 3.0, 0.17, 12.1], "700 to 800": [4.0, 0.228, 1.6, 0.16, 11.4], "800 to 900": [5.9, 0.171, 1.4, 0.13, 10.9], "900 to 1000": [4.5, 0.144, 0.7, 0.1, 7.4], "1000 to 1100": [2.6, 0.115, 0.2, 0.06, 4.8], "1100 to 1200": [0.3, 0.035, 0.0, 0.03, 0.5]}}, "dielectric_response": {"method": "Perturbation theory in r²SCAN+rVV10 by our DFT code, on a shifted 2×2×2 mesh, with the ions' part from the harmonic modes at Γ. One soft mode can dominate that part in a cell, so these are medians over every cell.", "known_error": "These weren't themselves checked against measurements. In 356 oxide cells both constants were a median 2% above those of a method in VASP, whose static constant erred by about 25% against measured oxides. That one was 1.6 to 1.8 times too high for five of nine films with much La or Zr, and only 0.4 to 0.6 of the four highest measured constants, those of Nb₂O₅, SrTa₂O₆, LaLuO₃ and a bismuth borate.", "electronic_dielectric_constant": 3.59, "static_dielectric_constant": 15.7, "mean_born_charges_e": {"Ba": 2.87, "Nb": 5.21, "O": -2.13, "Si": 3.55}}, "run_times": ["r²SCAN+rVV10 relaxation, perturbation theory with a field and Allen–Feldman sums in our DFT code, 6 runs (99 to 104 atoms): 610 to 726 s each on 16 vCPUs (AMD EPYC)."]}